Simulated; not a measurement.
{"material": "amorphous SiO₂/largely crystalline HfO₂ with an oxide layer of 50% Ba and 50% La, at 3.6×10¹⁴ cations/cm²", "family": "thinner and thicker dipole layers between amorphous silica and largely crystalline hafnia", "design": {"dopant": "La", "codopant": "Ba", "share": 50, "cations": 4}, "added_cations_1e14_per_cm2": {"Ba": 1.81, "La": 1.81}, "method": "Learned potentials made this structure. NEP89 quenched the two films, and PET-MAD relaxed them, and then, with every mass set to 25 u, melted the middle of the stack at 5000 K, held it at 3200 K for 4.5 ps, cooled it to 1400 K in 9 ps and then to 100 K, and relaxed it. r²SCAN at 500 eV (PAW, Γ point, dipole correction) then relaxed it for up to 12 steps, towards 0.12 eV/Å. Atoms tagged 0 stayed where the potentials put them, and those tagged 2 moved as one body. The undoped stacks' and crystalline oxides' values were calculated beforehand in the DFT code, with the same PAW files. A threshold shift is the vacuum step of a blank, which is the same stack with a layer of HfO₂, less this stack's. The blank's layer has as many cations as this one. What HSE06 adds to the blank is taken from a blank with eight. No cell was tested for whether bonds still join the silica to the hafnia.", "check_against_measurements": "At this dose the method failed its check. With La, Al and Y, mean shifts from the blank were 0.165 V off, where predicting no shift gives 0.166, though the three came out in the measured order. From the stack with no layer, which wasn't the check's zero, they were 0.05 V off. The measured values were interpolated or scaled from other doses, and the other elements and quantities are unchecked at this one. No measured shift was compared for Ba. Measured with La alone, in other stacks: −55 mV for each 10¹⁴/cm² (Suarez-Segovia et al., IEEE Electron Device Letters), and −0.35 V from a cap of unknown dose (Sato et al., VLSI Symposium 2008).", "limits": "There is no silicon channel, gate metal or fixed charge, and the layer was put at the interface by hand. The potentials have no explicit long-range electrostatics. PET-MAD's energies favour large dipoles more than r²SCAN's do, so it probably exaggerates differences between layers. The slab's free faces can set its gap. The melt's height is fixed by an assumed volume for each oxide, which the added thickness mostly repeats.", "note": "This is one small glass. Its step scatters from glass to glass by 0.6 to 1.2 V, depending on the layer, so only the mean of many is a prediction. A state's shares are as the DFT code divides it among the atoms, and another division would give other shares.", "zero_of_the_shifts": "The blank only adds HfO₂ to HfO₂, which should shift nothing, yet its vacuum step lies 0.21 ± 0.05 V from that of the stack with no layer, for an unknown cause. So the zero of these shifts is unsure by about that much, and those from the blank were mostly more negative than the measured ones.", "threshold_shift_of_all_cells_V": {"mean": -0.642, "standard_error": 0.069, "cells": 128, "mean_from_the_stack_with_no_layer": -0.429}, "r2SCAN": {"vacuum_step_hafnia_less_silica_eV": -0.046, "slab_gap_eV": 2.556, "highest_filled_state_shares": {"Si": 0.0, "O": 0.94, "Hf": 0.06, "La": 0.0, "Ba": 0.0}, "lowest_empty_state_shares": {"Si": 0.51, "O": 0.48, "Hf": 0.0, "La": 0.0, "Ba": 0.0}, "threshold_shift_V": -2.123, "largest_force_left_eV_per_angstrom": 0.119, "dopants": {"Ba": {"effective_coordination_number": 7.05, "oxygen_bond_angstrom": 2.792, "share_of_its_oxygens_on_Si": 1.0, "share_of_its_oxygens_on_Hf": 0.12}, "La": {"effective_coordination_number": 5.7, "oxygen_bond_angstrom": 2.459, "share_of_its_oxygens_on_Si": 0.62, "share_of_its_oxygens_on_Hf": 0.54}}, "Si_O_Si_bridges": 41, "oxygens_on_one_Si": 13, "O_O_bonds": 0}, "structure_from_the_learned_potentials": {"cell_angstrom": [10.5, 10.5, 29.0], "elements": "Si Si O O Si O Si O Si Si O O O O O O Si O O Si O O Si O O O O O Si O O O O Si O O Si Si O O Si O Si Si O O Si Si O O O O O O Si O O O O O O O Si O O Si O Si Si O O Si O O O O O O Hf O Hf O O O Hf O O O O O O O Hf O O Hf O O O Hf O Hf Hf Hf Hf O Hf O Hf Hf O Hf O O O O O Hf O O Hf Hf O O Hf Hf O O O O O O O O O Hf Hf O O O Hf O Hf Hf La O Ba O La O Ba O O", "tags": "010100001110000111011110010011111110011000011100010101100011100111101110222111122111211111221222111121221221211221212112212121111211122211211112111111111", "positions_angstrom": [[4.026, 0.804, 6.454], [7.84, 4.22, 13.584], [7.85, 9.579, 5.608], [7.714, 5.946, 10.27], [6.425, 9.243, 6.365], [7.815, 1.216, 8.822], [9.622, 6.257, 6.283], [5.628, 2.714, 9.101], [4.71, 8.021, 11.195], [6.111, 10.322, 15.19], [2.946, 3.805, 13.957], [0.784, 2.546, 5.763], [5.471, 4.987, 5.814], [0.204, 5.222, 5.582], [9.85, 6.064, 7.902], [5.75, 7.606, 9.968], [6.896, 2.109, 9.836], [3.27, 7.459, 10.724], [6.724, 6.075, 7.875], [6.275, 6.138, 9.475], [10.072, 4.594, 9.988], [3.107, 2.954, 9.889], [2.217, 5.227, 13.964], [9.876, 7.841, 5.936], [8.093, 5.905, 5.773], [5.84, 0.889, 13.905], [2.8, 4.302, 5.702], [1.184, 4.244, 7.776], [8.598, 4.639, 10.696], [6.291, 1.343, 11.138], [1.658, 5.952, 9.611], [2.115, 0.144, 10.268], [6.908, 3.033, 12.974], [4.408, 3.738, 9.372], [5.199, 5.041, 10.062], [3.598, 0.368, 7.987], [8.024, 10.09, 8.731], [1.988, 6.591, 11.067], [6.549, 8.92, 14.557], [4.524, 2.376, 6.298], [1.084, 0.961, 6.066], [5.212, 10.276, 5.981], [9.383, 9.387, 6.178], [9.159, 0.199, 11.417], [2.855, 6.348, 14.954], [4.414, 9.653, 11.24], [1.238, 4.073, 6.164], [2.177, 0.593, 8.776], [4.113, 4.438, 7.955], [3.047, 1.187, 12.606], [6.049, 7.687, 5.967], [5.267, 7.47, 12.568], [2.629, 0.649, 5.585], [8.343, 9.714, 10.289], [6.774, 1.459, 12.702], [6.734, 9.429, 7.968], [9.28, 9.691, 7.783], [1.032, 0.646, 7.654], [7.828, 3.333, 10.262], [2.254, 5.583, 12.302], [0.673, 7.449, 11.467], [10.432, 10.447, 5.484], [4.257, 4.004, 6.397], [8.125, 0.556, 12.648], [8.802, 3.504, 14.659], [0.716, 8.615, 12.611], [9.993, 1.391, 10.86], [0.467, 5.274, 8.796], [3.046, 10.37, 11.738], [10.021, 9.576, 12.191], [2.169, 9.282, 12.566], [6.55, 6.152, 6.28], [5.539, 9.764, 22.704], [8.005, 8.345, 21.361], [2.989, 9.887, 22.817], [1.1, 2.816, 19.155], [9.836, 10.387, 18.091], [0.315, 1.08, 20.893], [10.149, 4.017, 16.025], [0.012, 9.915, 22.86], [9.841, 1.341, 22.507], [9.06, 4.774, 17.87], [0.174, 8.321, 20.722], [4.409, 9.664, 18.652], [9.608, 4.678, 22.374], [1.46, 6.751, 19.122], [3.635, 4.42, 17.517], [1.221, 2.719, 16.05], [1.564, 8.116, 16.938], [0.959, 5.434, 16.862], [3.1, 6.545, 22.744], [8.029, 4.493, 21.19], [4.865, 1.11, 18.942], [0.604, 3.004, 22.653], [8.474, 6.37, 22.835], [6.76, 9.949, 21.134], [3.214, 1.353, 17.831], [1.747, 0.192, 16.082], [5.538, 8.276, 20.635], [0.28, 6.957, 15.68], [5.568, 1.288, 20.898], [5.455, 7.922, 18.562], [4.244, 8.227, 22.255], [1.934, 3.0, 21.128], [8.15, 0.938, 17.964], [2.756, 8.254, 20.841], [1.645, 9.95, 21.21], [6.928, 5.491, 13.934], [4.296, 1.041, 22.508], [1.018, 1.362, 17.615], [5.851, 2.628, 18.269], [9.666, 8.02, 22.412], [0.414, 6.43, 22.716], [6.794, 10.385, 19.119], [2.834, 4.792, 20.9], [8.295, 2.229, 19.561], [5.821, 1.731, 23.516], [2.722, 6.191, 17.567], [9.568, 7.715, 17.323], [8.691, 2.95, 23.216], [6.97, 6.319, 21.317], [9.654, 3.548, 19.238], [8.079, 0.86, 21.786], [0.177, 4.728, 20.698], [4.363, 4.928, 22.409], [7.943, 6.42, 17.282], [0.286, 8.045, 14.027], [9.637, 2.377, 17.373], [9.03, 6.02, 15.582], [3.52, 3.005, 22.578], [1.716, 9.974, 18.916], [7.056, 6.51, 19.256], [7.095, 0.529, 16.288], [5.592, 6.757, 22.691], [2.774, 1.136, 20.986], [1.727, 6.454, 21.146], [5.326, 4.608, 18.495], [6.719, 7.982, 17.047], [6.052, 4.283, 23.195], [5.503, 4.738, 20.72], [3.081, 9.603, 17.1], [0.638, 5.138, 14.357], [0.353, 8.499, 18.583], [6.881, 2.798, 22.276], [5.314, 6.894, 14.946], [4.558, 10.292, 15.801], [1.293, 2.95, 11.736], [4.042, 7.736, 16.939], [3.246, 1.872, 15.055], [6.232, 5.354, 16.903], [7.933, 7.66, 12.67], [4.271, 6.367, 19.007], [8.825, 4.727, 12.293]]}, "structure_after_r2SCAN": {"cell_angstrom": [10.5, 10.5, 29.0], "elements": "Si Si O O Si O Si O Si Si O O O O O O Si O O Si O O Si O O O O O Si O O O O Si O O Si Si O O Si O Si Si O O Si Si O O O O O O Si O O O O O O O Si O O Si O Si Si O O Si O O O O O O Hf O Hf O O O Hf O O O O O O O Hf O O Hf O O O Hf O Hf Hf Hf Hf O Hf O Hf Hf O Hf O O O O O Hf O O Hf Hf O O Hf Hf O O O O O O O O O Hf Hf O O O Hf O Hf Hf La O Ba O La O Ba O O", "tags": "010100001110000111011110010011111110011000011100010101100011100111101110222111122111211111221222111121221221211221212112212121111211122211211112111111111", "positions_angstrom": [[4.026, 0.804, 6.454], [8.085, 4.151, 13.549], [7.85, 9.579, 5.608], [7.797, 5.881, 10.24], [6.425, 9.243, 6.365], [7.815, 1.216, 8.822], [9.622, 6.257, 6.283], [5.628, 2.714, 9.101], [4.833, 8.003, 11.122], [6.48, 10.149, 14.983], [3.506, 3.823, 13.811], [0.784, 2.546, 5.763], [5.471, 4.987, 5.814], [0.204, 5.222, 5.582], [9.85, 6.064, 7.902], [5.903, 7.616, 9.924], [6.898, 2.105, 9.819], [3.401, 7.473, 10.58], [6.724, 6.075, 7.875], [6.346, 6.12, 9.47], [10.15, 4.544, 9.975], [3.126, 3.021, 9.934], [2.553, 5.094, 13.707], [9.876, 7.841, 5.936], [8.093, 5.905, 5.773], [6.17, 0.813, 13.816], [2.8, 4.302, 5.702], [1.184, 4.244, 7.776], [8.679, 4.573, 10.661], [6.358, 1.335, 11.134], [1.68, 6.035, 9.484], [2.277, 0.098, 10.257], [7.007, 3.084, 12.943], [4.426, 3.764, 9.384], [5.254, 5.053, 10.052], [3.598, 0.368, 7.987], [8.024, 10.09, 8.731], [2.136, 6.58, 10.936], [6.94, 8.803, 14.258], [4.524, 2.376, 6.298], [1.084, 0.961, 6.066], [5.212, 10.276, 5.981], [9.383, 9.387, 6.178], [9.394, 0.218, 11.234], [2.943, 6.343, 14.679], [4.577, 9.626, 11.222], [1.238, 4.073, 6.164], [2.177, 0.593, 8.776], [4.113, 4.438, 7.955], [3.243, 1.166, 12.577], [6.049, 7.687, 5.967], [5.372, 7.364, 12.459], [2.629, 0.649, 5.585], [8.421, 9.702, 10.27], [7.005, 1.51, 12.621], [6.734, 9.429, 7.968], [9.28, 9.691, 7.783], [1.032, 0.646, 7.654], [7.894, 3.285, 10.227], [2.486, 5.477, 12.061], [0.848, 7.44, 11.418], [10.432, 10.447, 5.484], [4.257, 4.004, 6.397], [8.468, 0.833, 12.44], [9.044, 3.284, 14.509], [0.88, 8.617, 12.548], [10.285, 1.266, 10.489], [0.467, 5.274, 8.796], [3.21, 10.353, 11.707], [10.22, 9.616, 12.091], [2.346, 9.252, 12.549], [6.55, 6.152, 6.28], [6.016, 9.413, 22.427], [8.481, 7.994, 21.085], [3.466, 9.537, 22.54], [1.515, 2.499, 18.895], [10.25, 10.087, 17.851], [0.798, 0.738, 20.623], [10.517, 3.754, 15.796], [0.489, 9.564, 22.584], [10.317, 0.99, 22.231], [9.489, 4.488, 17.642], [0.648, 7.964, 20.457], [4.828, 9.338, 18.396], [10.084, 4.328, 22.098], [1.882, 6.417, 18.856], [4.033, 4.104, 17.129], [1.597, 2.449, 15.79], [1.935, 7.848, 16.709], [1.363, 5.142, 16.571], [3.577, 6.194, 22.468], [8.505, 4.142, 20.914], [5.245, 0.761, 18.721], [1.081, 2.653, 22.377], [8.95, 6.02, 22.558], [7.237, 9.598, 20.858], [3.61, 1.056, 17.597], [2.153, -0.06, 15.852], [5.988, 7.94, 20.358], [0.692, 6.718, 15.426], [6.045, 0.938, 20.622], [5.866, 7.587, 18.299], [4.72, 7.876, 21.979], [2.41, 2.649, 20.852], [8.561, 0.646, 17.736], [3.233, 7.903, 20.565], [2.122, 9.6, 20.934], [7.275, 5.488, 13.905], [4.772, 0.69, 22.231], [1.39, 1.058, 17.367], [6.217, 2.267, 18.008], [10.142, 7.669, 22.136], [0.89, 6.08, 22.44], [7.239, 10.025, 18.845], [3.311, 4.442, 20.624], [8.698, 1.92, 19.329], [6.298, 1.38, 23.239], [3.097, 5.885, 17.313], [9.954, 7.408, 17.093], [9.168, 2.6, 22.94], [7.446, 5.968, 21.041], [10.062, 3.247, 19.003], [8.556, 0.51, 21.51], [0.654, 4.387, 20.435], [4.84, 4.577, 22.133], [8.341, 6.102, 17.003], [0.373, 7.977, 13.91], [10.027, 2.088, 17.132], [9.486, 5.698, 15.347], [3.997, 2.654, 22.302], [2.131, 9.653, 18.674], [7.529, 6.26, 18.978], [7.494, 0.292, 16.072], [6.069, 6.406, 22.415], [3.25, 0.785, 20.71], [2.204, 6.104, 20.87], [5.703, 4.243, 18.189], [7.05, 7.613, 16.697], [6.529, 3.933, 22.919], [5.976, 4.403, 20.427], [3.459, 9.335, 16.859], [0.989, 4.775, 14.05], [0.742, 8.196, 18.337], [7.358, 2.447, 22.0], [5.581, 6.811, 14.73], [4.952, 10.013, 15.593], [1.344, 2.86, 11.789], [4.391, 7.439, 16.718], [3.7, 1.85, 14.988], [6.691, 4.938, 16.682], [8.226, 7.597, 12.471], [4.695, 6.009, 18.713], [9.018, 4.631, 12.229]]}, "run_times": ["melt and quench of 2 cells with the learned potential PET-MAD, 64 runs (153 atoms): 1,863 to 4,908 s each on 4 vCPUs (AMD EPYC, Intel Xeon).", "r²SCAN relaxation, 128 runs (153 atoms): 119 to 816 s each on 16 vCPUs (AMD EPYC, Intel Xeon).", "HSE06 single point, 4 runs (153 atoms): 329 to 444 s each on 16 vCPUs (AMD EPYC)."]}